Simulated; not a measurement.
{"material": "amorphous Si₃N₄", "defect": "Be in place of Si", "method": "These results are calculated by density functional theory, in the hybrid HSE06 unless a key names another functional. The film is modelled by 6 periodic cells, with no surface, which were chosen from 32 for a low energy, a wide gap and few dangling bonds. First learned NEP potentials quenched them from the melt at about 20 K/ps and a chosen density, with springs against gas molecules, and the learned PET-MAD-S 1.6 annealed those. r²SCAN then aged each by keeping whichever of over 100 local disturbances lowered it, and r²SCAN+rVV10 relaxed it to zero stress. Plain r²SCAN then relaxed its atoms once more. Each site is a random Si atom of a cell. The film only relaxes about the defect, and isn't melted or annealed with it, so an impurity that was there during growth may be bonded otherwise. Our plane-wave PAW DFT code relaxed each charge at fixed volume and spin, first in r²SCAN (500 eV) from distorted starts and from the neighbouring charges' structures, and then in HSE06 (450 eV) from the best of those, at Γ. Spin–orbit coupling and zero-point motion are left out. Charged cells have Kumagai and Oba's correction, and vertical levels that of Gake et al., both in our own code, with the film's dielectric constants from perturbation theory in r²SCAN, at Γ in one to three of its cells.", "known_error": "In our tests, mostly on vacancies, H and main-group guests in oxides and nitrides, a site's thermodynamic level in HSE06 moved by 0.05 eV in VASP at the same structures (root mean square), by 0.2 in a cell four times as large, and by 0.2 with 60% more starts, which moved a mean of six sites by 0.1. Most hardly moved, and a few by 1 eV or more. Those starts moved HSE06's vertical levels by 0.4 eV, and formation energies in both HSE06 and r²SCAN by 0.2, apart from two sites in Si₃N₄. Where we compared them, HSE06's gaps of such cells lay from about 1.5 eV under measured ones (SiO₂ and AlN) to about 1 over (Nb₂O₅), so whether a level near an edge is in a real film's gap isn't settled.", "check_against_measurements": "We found no measured level of an identified defect in an amorphous nitride. In HSE06, eleven vertical levels in amorphous oxides were 0.9 eV from measured absorption, photoemission and detrapping energies (root mean square), which misses our bar of 0.6, though an absorption also has the attraction that these leave out. The error in a change was 1.2 eV, against 2.1 for predicting none. HSE06's thermodynamic levels in two silicate glasses failed against redox potentials in melts: under 80% of pairs were in order, and changes were worse than predicting none. A melt compensates each charge and these cells don't, and the errors follow the defect's charge, by about 1 eV for each unit.", "definitions": "A level is the Fermi level at which two relaxed charges are equal in energy, whatever barrier lies between them. A vertical level keeps the atoms of its first charge, and has no attraction between electron and hole. Each method's edges are its own highest filled and lowest empty levels of the same cell with nothing added. They can be tail states, and they and the film's own traps can lie on the miscoordinated atoms that a fast quench leaves. U is the level at which a charge gains an electron less that at which it loses one. It is given only at sites where every carrier is on or beside the defect, and the spin on the Be changes in both steps with no bond between anions made or broken, so its mean needn't be the difference of the mean levels. A carrier counts as spread if under about half of it lies in a sphere of 15 atoms' volume. So small a cell can't hold a shallow, hydrogen-like state. A state with no unpaired electron is spin-restricted. Each method has its own state of each charge, which is the lowest that it found, except that one with a spread carrier has to be 0.7 eV lower to count, and one with a carrier trapped elsewhere 0.5 eV. Charges that weren't tried can be lower, as the film itself can trap further carriers. A bond is any contact within 0.45 Å of the covalent radii's sum that no third atom bridges at over 80°. Formation energies have the Fermi level at the method's own valence edge, and exchange atoms with hcp Be and Si. They leave out what the glass itself gained, where undoing the defect shows a gain. If the Be held all the change, its formal valence would be the charge plus 4. An atom's spin or share is that in its Voronoi cell.", "charges_tried": ["0", "−1", "−2"], "site": "1 of 6", "place_angstrom": [2.7, 9.78, 9.67], "bonds_of_the_Si_that_was_there_in_r2scan": "N at 1.71, N at 1.72, N at 1.75, N at 1.77 Å", "the_host_cells_atoms_by_number_of_bonds_in_r2scan": {"N": {"2": 2, "3": 59, "4": 3}, "Si": {"4": 47, "5": 1}}, "structure_before_relaxing_made_from_the_r2scan_host": {"lattice_angstrom": [[10.575, -0.064, 0.261], [-0.064, 10.598, 0.263], [0.263, 0.264, 11.013]], "positions_angstrom": {"N1": [5.86, 10.84, 11.1], "N2": [1.04, 10.21, 10.11], "N3": [1.37, 6.85, 0.72], "N4": [6.43, 2.37, 1.78], "N5": [6.8, 9.66, 8.43], "N6": [8.39, 6.2, 10.45], "N7": [9.11, 1.7, 3.11], "N8": [3.41, 5.21, 10.64], "N9": [2.42, 2.71, 6.55], "N10": [6.67, 8.37, 11.04], "N11": [2.14, 8.82, 8.37], "N12": [4.31, 4.57, 7.54], "N13": [10.57, 7.93, 3.21], "N14": [2.46, 6.14, 8.75], "N15": [5.8, 4.85, 0.33], "N16": [7.61, 4.13, 3.67], "N17": [10.26, 10.36, 1.89], "N18": [6.0, 1.8, 7.98], "N19": [4.03, 0.7, 6.29], "N20": [7.78, 2.88, 6.27], "N21": [1.61, 2.52, 3.01], "N22": [7.38, 2.46, 10.07], "N23": [0.66, 5.0, 5.82], "N24": [8.38, 9.47, 3.97], "N25": [6.26, 0.21, 5.34], "N26": [8.85, 6.24, 7.53], "N27": [10.48, 2.3, 5.57], "N28": [8.78, 1.52, 8.12], "N29": [8.35, 6.68, 4.36], "N30": [3.2, 0.76, 8.81], "N31": [2.04, 1.33, 0.42], "N32": [7.31, 10.53, 1.84], "N33": [10.16, 8.44, 5.83], "N34": [1.06, 0.19, 6.83], "N35": [1.49, 5.61, 3.24], "N36": [4.04, 6.52, 1.69], "N37": [0.43, 5.0, 10.42], "N38": [5.37, 7.15, 4.33], "N39": [10.44, 2.09, 10.45], "N40": [3.53, 3.65, 1.97], "N41": [6.86, 6.54, 2.11], "N42": [10.54, 3.8, 8.13], "N43": [7.3, 8.27, 6.18], "N44": [0.49, 6.99, 7.58], "N45": [6.46, 5.39, 5.93], "N46": [9.54, 5.72, 2.01], "N47": [3.12, 4.54, 4.73], "N48": [3.68, 8.89, 10.78], "N49": [2.29, 3.32, 9.22], "N50": [8.63, 10.54, 10.34], "N51": [7.07, 4.43, 8.45], "N52": [9.64, 9.11, 8.41], "N53": [4.94, 8.86, 2.1], "N54": [4.69, 2.59, 10.42], "N55": [8.99, 0.14, 5.95], "N56": [4.15, 0.78, 2.23], "N57": [5.3, 2.98, 5.49], "N58": [2.66, 7.0, 5.89], "N59": [3.76, 9.32, 4.57], "N60": [6.28, 6.78, 8.38], "N61": [2.3, 9.06, 2.24], "N62": [4.75, 8.52, 6.75], "N63": [8.3, 3.71, 0.99], "N64": [0.56, 10.64, 4.13], "Si65": [5.8, 1.62, 9.67], "Si66": [0.72, 9.53, 2.73], "Si67": [7.63, 9.87, 5.49], "Si68": [2.42, 4.09, 3.21], "Si69": [3.72, 9.75, 2.94], "Si70": [4.95, 8.96, 0.35], "Si71": [2.12, 7.3, 7.59], "Si72": [0.77, 0.85, 11.01], "Si73": [4.17, 4.9, 0.93], "Si74": [7.39, 2.81, 8.03], "Si75": [10.58, 10.13, 5.98], "Si76": [6.89, 6.89, 5.23], "Si77": [8.92, 1.62, 9.87], "Si78": [9.34, 8.07, 4.35], "Si79": [0.84, 3.38, 6.35], "Si80": [9.26, 5.02, 0.46], "Si81": [5.87, 5.29, 7.54], "Si82": [10.4, 5.42, 7.49], "Si83": [5.35, 7.23, 2.63], "Si84": [7.79, 5.95, 8.82], "Si85": [7.97, 2.89, 2.5], "Si86": [0.63, 3.56, 9.45], "Si87": [6.81, 3.87, 5.22], "Si88": [6.26, 8.34, 7.6], "Si89": [1.91, 5.74, 4.95], "Si90": [9.7, 7.76, 7.34], "Si91": [5.56, 1.5, 6.33], "Si92": [8.32, 10.19, 8.65], "Si93": [6.71, 3.36, 0.37], "Si94": [8.81, 0.06, 2.5], "Si95": [3.34, 4.7, 8.97], "Si96": [7.46, 9.94, 11.36], "Si97": [8.1, 5.7, 3.0], "Si98": [3.16, 2.06, 9.98], "Si99": [0.45, 6.52, 2.19], "Si100": [6.74, 6.39, 0.4], "Si101": [1.89, 6.0, 10.43], "Si102": [9.05, 1.78, 6.37], "Si103": [2.88, 2.01, 1.82], "Si104": [3.81, 3.69, 6.05], "Si105": [0.2, 1.76, 3.68], "Si106": [4.66, 10.0, 5.84], "Si107": [2.61, 1.06, 7.12], "Si108": [0.65, 9.73, 8.48], "Si109": [2.79, 7.73, 1.17], "Si110": [4.08, 7.78, 5.33], "Si111": [5.81, 0.81, 1.54], "Be112": [2.7, 9.78, 9.67]}}, "gap_in_hse06_ev": 4.44, "gap_in_r2scan_ev": 3.48, "levels": [{"charges": "0/−1", "above_valence_edge_in_hse06_ev": 2.14, "below_conduction_edge_in_hse06_ev": 2.29, "above_valence_edge_in_r2scan_ev": 1.24, "notes_on_hse06": ["Here the spin changes on the atoms beside the Be, and hardly on the Be itself."]}, {"charges": "−1/−2", "above_valence_edge_in_hse06_ev": 1.34, "below_conduction_edge_in_hse06_ev": 3.1, "above_valence_edge_in_r2scan_ev": 0.76, "notes_on_hse06": ["Here the spin changes on the atoms beside the Be, and hardly on the Be itself."]}, {"charges": "0/−2", "above_valence_edge_in_hse06_ev": 1.74, "below_conduction_edge_in_hse06_ev": 2.7, "above_valence_edge_in_r2scan_ev": 1.0}], "vertical_levels": [{"from_charge": "−1", "to_charge": "−2", "above_valence_edge_in_hse06_ev": 3.29, "below_conduction_edge_in_hse06_ev": 1.15}, {"from_charge": "−2", "to_charge": "−1", "above_valence_edge_in_hse06_ev": 0.55, "below_conduction_edge_in_hse06_ev": 3.88}], "states_in_hse06": [{"charge": "0", "unpaired_electrons": 0, "carriers": "on or beside the defect", "lowest_of_the_charges_tried_at_fermi_levels": "below 1.74 eV", "formation_energy_in_r2scan_ev": 1.47, "bonds_of_the_added_Be": "N at 1.61, N at 1.63, N at 1.82, N at 1.89 Å", "new_bonds_between_anions": ["N2–N30 at 1.54 Å"], "other_minima": [{"uncorrected_energy_over_this_in_hse06_ev": 1.26, "unpaired_electrons": 2, "carriers": "some trapped elsewhere in the film"}], "unpaired_electrons_tried_in_either_method": [0, 2], "starts": {"HSE06": 3, "r²SCAN": 15}, "largest_force_ev_per_angstrom": 0.027, "relaxed_positions_of_atoms_that_moved_over_0.15_angstrom": {"N2": [1.32, 10.65, 9.82], "N19": [4.04, 0.68, 6.52], "N30": [2.63, 0.69, 8.94], "Si108": [0.8, 9.74, 8.37], "Be112": [2.82, 9.54, 9.61]}}, {"charge": "−1", "unpaired_electrons": 1, "carriers": "on or beside the defect", "formation_energy_in_r2scan_ev": 2.71, "correction_included_in_hse06_ev": 0.32, "bonds_of_the_added_Be": "N at 1.66, N at 1.68, N at 1.78, N at 1.85 Å", "atoms_with_most_spin": [{"atom": "N2", "spin": 0.49, "from_the_added_atom_angstrom": 1.9, "bonds": "Si at 1.72, Si at 1.72, Be at 1.85 Å"}, {"atom": "N30", "spin": 0.44, "from_the_added_atom_angstrom": 1.8, "bonds": "Si at 1.74, Si at 1.77, Be at 1.78 Å"}], "other_minima": [{"uncorrected_energy_over_this_in_hse06_ev": 0.11, "unpaired_electrons": 1}], "unpaired_electrons_tried_in_either_method": [1], "starts": {"HSE06": 3, "r²SCAN": 12}, "largest_force_ev_per_angstrom": 0.027, "relaxed_positions_of_atoms_that_moved_over_0.15_angstrom": {"N2": [1.1, 10.37, 10.03], "N30": [2.99, 0.75, 8.81]}}, {"charge": "−2", "unpaired_electrons": 0, "lowest_of_the_charges_tried_at_fermi_levels": "above 1.74 eV", "formation_energy_in_r2scan_ev": 3.48, "correction_included_in_hse06_ev": 0.92, "bonds_of_the_added_Be": "N at 1.68, N at 1.68, N at 1.75, N at 1.95 Å", "other_minima": [{"uncorrected_energy_over_this_in_hse06_ev": 0.51, "unpaired_electrons": 0}], "unpaired_electrons_tried_in_either_method": [0], "starts": {"HSE06": 2, "r²SCAN": 8}, "largest_force_ev_per_angstrom": 0.023, "relaxed_positions_of_atoms_that_moved_over_0.15_angstrom": {"N2": [1.14, 10.34, 10.05], "N22": [7.61, 2.64, 10.0], "N30": [3.45, 0.83, 8.87], "Si65": [5.16, 1.25, 9.37], "Si74": [7.34, 2.78, 8.23], "Si108": [0.8, 9.76, 8.51], "Si111": [5.75, 0.84, 1.38]}}]}